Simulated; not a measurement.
{"formula": "YFe2", "space_group": "I4_1/amd", "property": "magnetic moments under pressure", "method": {"name": "r²SCAN, from cells of slightly less and more volume with the shape and atoms relaxed, at 0 K", "program": "dft", "known_error": "In our tests of r²SCAN on three strongly magnetic metals, the net moment's fall with pressure was within 12% of the measured one in two of them, but three times too small in YFe₂, and in 29 crystals whose d ln m/d ln V was 1 or more, another meta-GGA found no magnetic order in half, and typically differed by a factor of two in the rest."}, "notes": ["The remaining notes are on the crystal's structure and ground state.", "r²SCAN puts the magnetic metals Cr, Fe and Co too low in energy beside many of their compounds, so one that has been made can seem unstable, most of all where that element is among its competing phases.", "r²SCAN can give a metal moments that are too large, or that the real one lacks, and can choose the wrong order."], "values": {"log_moment_slope_with_log_volume": 0.84, "hydrostatic_bulk_modulus_GPa": 95.6}, "structure": {"origin_choice": 2, "cell": {"a": 5.268, "c": 7.183}, "sites": [["Y", "4a", 0, 0.75, 0.125], ["Fe", "8d", 0, 0, 0.5]], "relaxed_in": "r²SCAN", "starting_structure": "a calculated one from the Materials Project"}, "ground_state": {"method": "r²SCAN", "program": "dft", "energy_above_hull_meV_per_atom": 55, "magnetic_order": "ferrimagnetic"}, "notes_on_the_results": {"notes": ["With 2% less and more volume (steps of 0.02 in ln V), and the shape and atoms relaxed, in the same magnetic order, the pressure changes by +2.01 and −1.82 GPa, which is a bulk modulus of 95.6 GPa. Each 1% of volume changes a by 0.37% and c by 0.26%.", "The integral of the spin density's size, which is 2.22 μB per atom, changes by −1.66% when squeezed and by +1.68% when stretched, so d ln m/d ln V is 0.84. The net moment changes by −0.026 and +0.026 μB per formula unit.", "The remaining notes are on the crystal's structure and ground state.", "The crystal's relaxation began in space group I-4 with 30 atoms in the primitive cell, and ended within 0.03 Å of the higher symmetry of space group I4_1/amd."]}, "run_times": {"this_property": ["r²SCAN relaxation in a fixed cell, 7 runs (30 atoms, 180 k-points, spin-polarised, 1 step): 46 to 68 s each on 16 vCPUs (AMD EPYC), summing to 6.4 min."]}}